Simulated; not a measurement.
{"formula": "BaVTeO6", "space_group": "P-31c", "property": "magnetic ordering temperature, exchange couplings and magnons", "method": {"name": "r²SCAN fit to collinear orders' energies, with a classical Monte Carlo", "program": "The DFT code and UppASD 6.0.2", "known_error": "On insulators in our tests, it came within a quarter of the measured ordering temperature for 8 of 17, and was mostly too high."}, "notes": ["These values belong to the calculated collinear order, which may well not be the real one, and another order would have others.", "The couplings are from the energies of collinear orders, with the relaxed crystal held. 10 runs were made, in cells of up to 36 atoms. The k-meshes have 24 to 48 points.", "The model leaves out anisotropy, which can hold a collinear order against a small gain.", "The Curie–Weiss temperature is much rougher than an ordering temperature, and can have the wrong sign where couplings compete.", "A coupling's neighbours are the number of such pairs that an atom of its first site has, on average.", "With the same couplings, quantum spins S would have mean-field and Curie–Weiss temperatures (S + 1)/S times as large as these classical ones.", "The values leave out spin–orbit coupling.", "The remaining notes are on the crystal's structure and ground state.", "r²SCAN can choose the wrong magnetic order, or give one to a crystal that really has none."], "caution": "Some of these results are doubtful; see the notes after them.", "structure": {"cell": {"a": 5.203, "c": 11.444}, "sites": [["Ba", "2b", 0, 0, 0], ["V", "2c", "1/3", "2/3", 0.25], ["Te", "2d", "2/3", "1/3", 0.25], ["O", "12i", -0.0002, 0.3983, 0.654]], "relaxed_in": "r²SCAN", "starting_structure": "a calculated one from the Alexandria database"}, "values": {"neel_temperature_K": null, "mean_field_temperature_K": null, "curie_weiss_temperature_K": -56, "model_keeps_the_order": false, "magnon_bandwidth_meV": null, "mean_spins_with_what_they_induce_μB": {"V": 1.0}, "chief_couplings": [{"pair": "V–V", "distance_Å": 5.2, "neighbours": 6, "spins": "67% opposed", "J_meV": -2.45}, {"pair": "V–V", "distance_Å": 6.46, "neighbours": 6, "spins": "33% opposed", "J_meV": 0.02}, {"pair": "V–V", "distance_Å": 8.3, "neighbours": 6, "spins": "opposed", "J_meV": 0.0}]}, "ground_state": {"method": "r²SCAN", "program": "dft", "energy_above_hull_meV_per_atom": 55, "magnetic_order": "antiferromagnetic"}, "notes_on_the_results": {"notes": ["They are fitted to E = −Σ J e·e over pairs of unit vectors, so a positive J favours parallel spins. There are 3 couplings, out to 8.3 Å, which take in those of longer bonds. The fit misses the energies by 0.00 meV per spin, where those energies span 9.9 meV per spin.", "All of one atom's couplings add up to: V +4.94 meV. In such a sum each counts as positive where it favours this order. In the model, parallel spins lie 9.8 meV per spin above this order, with the structure held.", "Cooled in UppASD, the model ends in a spiral or canted state, 1.2 meV per spin below this order. That gain is 32.9% of the cooled state's energy. In that state the V–V pairs at 5.20 Å that are parallel in this order have a mean cosine of −0.50, and the V–V pairs at 5.20 Å that are opposed in this order have a mean cosine of −0.50.", "In a classical Monte Carlo (UppASD) the cooled state orders at 11 K, against 28 K in mean field. Since that state isn't the collinear order that was calculated, neither of its temperatures is given as a value. In two directions or three the order has next to no stiffness against a slow twist, since its couplings are weak there, or cancel. The Monte Carlo's figure then rests on what little holds the order together, and on the shape of the sample that was simulated, so it isn't given as a value. Whether and where the real crystal orders would also depend on quantum fluctuations and on the anisotropy, which is left out.", "The remaining notes are on the crystal's structure and ground state.", "Without a U, the gap in r²SCAN of a compound with moments on an open d shell can be several times too narrow."]}, "run_times": {"this_property": ["r²SCAN single point, 8 runs (36 atoms, spin-polarised): from 9 s (25 k-points) to 30 s (24 k-points) on 16 vCPUs (AMD EPYC), summing to 2.4 min.", "r²SCAN single point, 2 runs (18 atoms, 48 k-points, spin-polarised): 17 to 70 s each on 4 vCPUs.", "UppASD, classical Heisenberg Monte Carlo temperature scan with the model's ground state (4 spins and 36 couplings per cell, supercells of some thousands of spins): 40 s on 16 vCPUs (Intel Xeon).", "Together these used 55 vCPU-minutes."]}}